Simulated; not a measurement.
{"film": "amorphous Sc₂O₃", "guest": "Re", "charge": "+4", "method": "Plane-wave PAW DFT in our DFT code, at Γ, in fixed periodic cells with one added atom of the guest. Many starts were proposed by a learned potential, and r²SCAN found every structure here, with a cutoff of 330 eV, coarse grids and a held total spin. Energies are single points at those structures, with a free spin and the program's search for lower electronic states, in r²SCAN, r²SCAN+rVV10 and PBEsol at 570 eV, and in HSE06 and DD-PBE0 at 510 eV. (The cutoffs are smooth, and the program's warnings quote their upper ends, 10% higher.) Another method may prefer another site, spin or path than r²SCAN's. DD-PBE0 is PBE0 with 1/ε∞ of exact exchange, here 0.23. A full shell with a wide gap was tested for a magnetic state only in r²SCAN. There is no spin–orbit coupling, and no thermal or zero-point term. A cell's highest filled and lowest empty Kohn–Sham levels are given where they lie at the guest, shifted for its images, which can put them outside the gap.", "cells": "The film is modelled by 6 periodic cells, with no surface, which were chosen from 11 for a low energy and a wide gap. First the learned potential PET-MAD-S 1.6 quenched them from the melt at a median rate of about 300 K/ps, with springs to keep hot anions from pairing. r²SCAN, in an earlier build of our DFT code, then aged each by keeping whichever of over 100 local disturbances lowered it, and r²SCAN+rVV10 relaxed it to zero stress. This record uses 2 of them.", "check_against_measurements": "This film and charge haven't been checked. In the method's main check, which it missed, singly charged ions' barriers in SiO₂ and As₂Se₃ were about a quarter too low. Six looser comparisons were from 56% too low to 31% too high, and four disputed or doubtful measurements were missed by factors of 2 to 9.", "known_errors": "Cells' barriers scatter by a median 21% of their mean. A missed chain leaves a barrier too high, and a missed site too low. Searched twice as hard from another seed, 11 barriers under 2.8 eV moved by a mean of 7% (37% at worst). Higher ones are usually too high: 11 moved by a mean of 12% (39% at worst), mostly downwards. The RPA, at r²SCAN's structures, differed from 113 full shells' barriers by a mean of 4%, and VASP's r²SCAN from 14 barriers by 1%. In cells four times as large, 9 barriers at charge +1 moved by a mean of 1.4%, and 3 other saddles weren't found again. Real films have rarer and deeper traps, and other defects, than a few small cells do.", "film_alone": {"atoms_in_a_cell": {"O": 63, "Sc": 42}, "density_g_per_cm3": 3.88, "r²SCAN_permittivity_at_Γ_as_a_median_of_three_cells": {"static": 20.17, "optical": 4.29}, "gap_at_Γ_eV": {"r²SCAN": 4.35, "r²SCAN+rVV10": 4.34, "PBEsol": 3.83, "HSE06": 5.58, "DD-PBE0": 6.14}}, "definitions": "A cell's barrier is the highest top on the lowest chain of hops found that takes the guest from its lowest site to a site at least 10 Å away, and counts from the lowest site. The search, in r²SCAN, pulled the guest from the low sites in many directions, ran elastic bands between some of them, converged the saddles that mattered, and relaxed to both sides of each. The other methods were run only at the first site and r²SCAN's one or two highest tops, so they can miss their own highest. It's that atom's own barrier, with no field and no other defect. The charge is the whole cell's, and the barrier has no correction for its images. The film's strain energy is that of its atoms as they stand, with the guest taken away, over the untouched film. Its lasting change compares the last site with the first, each emptied and relaxed. Two of the film's atoms count as bonded up to 0.33 Å over their covalent radii's sum, unless both are Si, Ge, B or P and they share two or more N, O or C neighbours. A bond is listed as broken or made only if their distance also changes by over 0.5 Å, and a metal's contacts with metals, Si or Ge aren't listed.", "this_charge's_mean_energy_over_the_stablest_at_mid-gap_eV": {"r²SCAN": 0.0, "HSE06": 0.0}, "mean_barrier_eV": {"r²SCAN": 3.74, "r²SCAN+rVV10": 3.75, "PBEsol": 3.51, "HSE06": 3.99, "DD-PBE0": 3.97}, "methods_spread_percent_of_r²SCAN's": 13, "methods_agree_on_the_cells'_order": true, "rates": {"about": "log₁₀ of the rate a second of such a move, from each method's mean barrier, with an assumed prefactor of 10¹³ a second, no field, and the film and the charge unchanged. An error of 0.2 eV is 1.5 powers of ten at 400 °C.", "100 °C": {"r²SCAN": -37.5, "r²SCAN+rVV10": -37.6, "PBEsol": -34.4, "HSE06": -40.9, "DD-PBE0": -40.6, "r²SCAN's_slowest_and_fastest_cells": [-38.7, -36.5]}, "400 °C": {"r²SCAN": -15.0, "r²SCAN+rVV10": -15.1, "PBEsol": -13.3, "HSE06": -16.9, "DD-PBE0": -16.7, "r²SCAN's_slowest_and_fastest_cells": [-15.6, -14.4]}}, "by_cell": {"cell 1": {"search": "8 paths that a learned potential proposed, 314 pulls and 19 bands met 259 sites and 42 converged saddles, in 18,119 force calls, of which the last 288 gained little or nothing.", "barrier_eV": {"r²SCAN": 3.66, "r²SCAN+rVV10": 3.67, "PBEsol": 3.41, "HSE06": 3.92, "DD-PBE0": 3.9}, "r²SCAN": {"lowest_site": {"film's_bonds_changed": {"broken": {"Sc–O": 17}, "made": {"Sc–O": 16}}, "neighbours_Å": "O 1.92, O 2.00, O 2.01, O 2.05, O 2.06, O 2.17", "guest's_Bader_charge_e": 2.16, "cell's_moment_μB": 3.0, "guest's_Hirshfeld_moment_μB": 2.04, "highest_filled_level": {"over_the_film's_valence_edge_eV": 1.3, "share_on_the_guest": 0.53}, "lowest_empty_level": {"over_the_film's_valence_edge_eV": 2.61, "share_on_the_guest": 0.44}, "film's_strain_energy_eV": 8.04, "atoms_within_3.6_Å_of_the_guest_xyz": "O 1.09 -1.55 0.36; O 1.41 0.82 -1.16; O -0.92 -0.81 -1.59; O -1.57 -0.68 1.13; O 0.92 0.95 1.58; O -1.18 1.79 -0.37; Sc -0.65 0.17 2.87; Sc 0.75 -0.22 -2.90; Sc -2.49 -1.69 -0.49; Sc -0.12 2.74 1.41; Sc 0.53 2.60 -1.73; Sc 2.72 1.66 0.49; Sc -2.26 0.67 -2.27; Sc 2.37 -1.37 1.97; Sc -3.04 1.09 1.10; O -1.64 1.90 2.51; O 1.26 3.33 0.03; O -0.61 1.42 -3.22; O 0.76 -1.22 3.29"}, "highest_top": {"distance_from_the_lowest_site_Å": 3.8, "film's_bonds_changed_since_then": {"broken": {"Sc–O": 19}, "made": {"Sc–O": 17}}, "neighbours_Å": "O 1.90, O 1.97, O 2.00, O 2.01, O 2.05", "guest's_Bader_charge_e": 2.08, "cell's_moment_μB": 3.0, "guest's_Hirshfeld_moment_μB": 1.95, "highest_filled_level": {"over_the_film's_valence_edge_eV": 1.08, "share_on_the_guest": 0.45}, "lowest_empty_level": {"over_the_film's_valence_edge_eV": 2.41, "share_on_the_guest": 0.43}, "film's_strain_energy_eV": 9.2, "atoms_within_3.6_Å_of_the_guest_xyz": "O -1.26 -1.37 0.35; O 0.32 1.44 -1.31; O 1.10 -1.40 -0.92; O 1.69 0.30 1.05; O -0.61 1.61 1.11; Sc 1.40 2.38 0.23; O -0.72 -0.76 -2.58; Sc -2.12 0.43 1.93; Sc 1.18 0.08 -2.74; Sc -0.56 -2.51 -1.54; Sc 1.03 -1.50 2.42; O -0.79 -0.62 2.90; Sc 3.00 -0.92 -0.20; O 2.80 0.54 -1.63; O -3.30 0.51 0.13"}, "hops": [{"top_eV": 3.16, "neighbours_at_the_top_Å": "O 1.83, O 1.97, O 2.04, O 2.10, O 2.16, O 2.42", "next_site_eV": 1.9, "neighbours_there_Å": "O 1.90, O 1.93, O 2.01, O 2.02, O 2.04", "guest_moves_Å": 3.2, "film's_largest_move_Å": 3.0, "lesser_sites_passed": 4}, {"top_eV": 3.66, "neighbours_at_the_top_Å": "O 1.90, O 1.97, O 2.00, O 2.01, O 2.05", "next_site_eV": 2.73, "neighbours_there_Å": "O 1.96, O 2.02, O 2.04, O 2.04, O 2.06, O 2.07", "guest_moves_Å": 1.6, "film's_largest_move_Å": 1.0, "lesser_sites_passed": 1}, {"top_eV": 3.59, "neighbours_at_the_top_Å": "O 1.90, O 1.97, O 2.00, O 2.01, O 2.06", "next_site_eV": 2.71, "neighbours_there_Å": "O 1.92, O 2.02, O 2.03, O 2.04, O 2.05, O 2.17", "guest_moves_Å": 1.0, "film's_largest_move_Å": 1.2}, {"top_eV": 3.66, "neighbours_at_the_top_Å": "O 1.83, O 1.90, O 1.91, O 2.13, O 2.67, Sc 2.73", "next_site_eV": 1.27, "neighbours_there_Å": "O 1.99, O 2.02, O 2.02, O 2.03, O 2.07, O 2.11", "guest_moves_Å": 2.4, "film's_largest_move_Å": 1.1, "lesser_sites_passed": 2}, {"top_eV": 2.64, "top_is": "the highest point of a pull or a band, as no saddle converged", "neighbours_at_the_top_Å": "O 1.93, O 1.93, O 1.97, O 2.02, O 2.33, O 2.55", "next_site_eV": 1.31, "neighbours_there_Å": "O 1.98, O 1.99, O 2.00, O 2.02, O 2.16, O 2.19", "guest_moves_Å": 2.0, "film's_largest_move_Å": 0.9, "lesser_sites_passed": 2}, {"top_eV": 3.32, "neighbours_at_the_top_Å": "O 1.93, O 1.95, O 1.99, O 1.99, O 2.28, O 2.49", "next_site_eV": 2.82, "neighbours_there_Å": "O 1.87, O 1.94, O 1.98, O 2.00, O 2.08, O 2.62", "guest_moves_Å": 1.8, "film's_largest_move_Å": 0.9, "lesser_sites_passed": 2}], "film's_bonds_changed_at_the_end": {"broken": {"Sc–O": 16}, "made": {"Sc–O": 18}}, "lasting_change_in_the_film_eV": -1.87}}, "cell 2": {"search": "352 pulls and 12 bands met 267 sites and 30 converged saddles, in 17,885 force calls, of which the last 5,505 gained little or nothing.", "barrier_eV": {"r²SCAN": 3.83, "r²SCAN+rVV10": 3.83, "PBEsol": 3.61, "HSE06": 4.06, "DD-PBE0": 4.04}, "r²SCAN": {"lowest_site": {"film's_bonds_changed": {"broken": {"Sc–O": 11}, "made": {"Sc–O": 12}}, "neighbours_Å": "O 1.96, O 1.97, O 2.01, O 2.02, O 2.02, O 2.09", "guest's_Bader_charge_e": 2.27, "cell's_moment_μB": 3.0, "guest's_Hirshfeld_moment_μB": 2.11, "highest_filled_level": {"over_the_film's_valence_edge_eV": 1.58, "share_on_the_guest": 0.54}, "lowest_empty_level": {"over_the_film's_valence_edge_eV": 3.17, "share_on_the_guest": 0.45}, "film's_strain_energy_eV": 10.2, "atoms_within_3.6_Å_of_the_guest_xyz": "O 1.51 -1.12 0.54; O -1.41 1.31 -0.45; O 0.71 1.06 1.55; O 1.29 1.22 -0.96; O -1.37 -1.15 0.94; O -0.87 -0.94 -1.65; Sc 1.46 -0.54 2.59; Sc -2.75 -1.16 -0.69; Sc -0.23 2.62 -1.65; Sc 0.45 -2.21 -2.37; Sc 2.38 2.18 0.63; O -1.97 0.96 2.83"}, "highest_top": {"distance_from_the_lowest_site_Å": 1.1, "film's_bonds_changed_since_then": {"broken": {"Sc–O": 8}, "made": {"Sc–O": 6}}, "neighbours_Å": "O 1.83, O 1.87, O 1.91, O 2.01", "guest's_Bader_charge_e": 1.92, "cell's_moment_μB": 3.0, "guest's_Hirshfeld_moment_μB": 1.98, "highest_filled_level": {"over_the_film's_valence_edge_eV": 0.54, "share_on_the_guest": 0.46}, "lowest_empty_level": {"over_the_film's_valence_edge_eV": 1.41, "share_on_the_guest": 0.58}, "film's_strain_energy_eV": 9.35, "atoms_within_3.6_Å_of_the_guest_xyz": "O -1.47 0.98 0.48; O 1.01 -1.25 0.95; O 1.27 1.41 0.29; O -1.20 -1.48 -0.63; Sc 0.67 -2.48 -0.79; Sc -0.27 2.75 -0.55; O -1.44 -1.32 2.31; Sc 2.32 1.00 -1.73; Sc -2.85 -1.25 0.53; O -1.41 1.78 -2.31; Sc -1.99 -0.06 -2.58; O 0.77 0.86 3.07; O 2.01 -1.64 -2.02; Sc 0.37 -1.04 3.14; O 1.12 2.72 -1.93; O -0.65 -1.53 -3.14"}, "hops": [{"top_eV": 3.6, "top_is": "the highest point of a pull or a band, as no saddle converged", "neighbours_at_the_top_Å": "O 1.89, O 1.95, O 1.96, O 2.08, O 2.12", "next_site_eV": 0.21, "neighbours_there_Å": "O 1.94, O 1.98, O 1.99, O 2.01, O 2.03, O 2.07", "guest_moves_Å": 0.1, "film's_largest_move_Å": 0.9}, {"top_eV": 3.83, "top_is": "the highest point of a pull or a band, as no saddle converged", "neighbours_at_the_top_Å": "O 1.83, O 1.87, O 1.91, O 2.01", "next_site_eV": 1.04, "neighbours_there_Å": "O 1.99, O 2.02, O 2.02, O 2.05, O 2.08, O 2.11", "guest_moves_Å": 5.9, "film's_largest_move_Å": 1.8, "lesser_sites_passed": 8}, {"top_eV": 3.57, "neighbours_at_the_top_Å": "O 1.91, O 1.92, O 2.00, O 2.01, O 2.08, O 2.57", "next_site_eV": 0.36, "neighbours_there_Å": "O 1.98, O 1.99, O 2.00, O 2.00, O 2.08, O 2.16", "guest_moves_Å": 3.3, "film's_largest_move_Å": 1.8, "lesser_sites_passed": 4}, {"top_eV": 2.86, "neighbours_at_the_top_Å": "O 1.97, O 2.00, O 2.00, O 2.04, O 2.11, O 2.41", "next_site_eV": 1.75, "neighbours_there_Å": "O 1.99, O 2.03, O 2.04, O 2.06, O 2.08, O 2.12", "guest_moves_Å": 1.0, "film's_largest_move_Å": 1.7, "lesser_sites_passed": 1}, {"top_eV": 3.02, "neighbours_at_the_top_Å": "O 1.95, O 2.00, O 2.03, O 2.10, O 2.11, O 2.12", "next_site_eV": 1.19, "neighbours_there_Å": "O 1.94, O 1.94, O 2.01, O 2.07, O 2.10, O 2.11, Sc 2.64", "guest_moves_Å": 2.7, "film's_largest_move_Å": 2.3, "lesser_sites_passed": 3}, {"top_eV": 3.71, "neighbours_at_the_top_Å": "O 1.92, O 2.04, O 2.05, O 2.06, O 2.10, O 2.64", "next_site_eV": 3.01, "neighbours_there_Å": "O 1.87, O 1.99, O 2.02, O 2.02, O 2.15", "guest_moves_Å": 1.8, "film's_largest_move_Å": 2.6, "lesser_sites_passed": 4}], "film's_bonds_changed_at_the_end": {"broken": {"Sc–O": 21}, "made": {"Sc–O": 20}}, "lasting_change_in_the_film_eV": 3.02}}}, "doubts": ["Some of these results are doubtful; see the notes after them."], "notes_on_the_results": {"doubts": ["The search in cell 1 was still finding lower chains or sites near its end.", "The highest top in cell 2 is the highest point of a pull or a band, as no saddle converged, so it's rough, and more often too high than too low.", "In cell 2 the guest leaves the film damaged, so a lower way probably exists, which may be a collective one."]}, "run_times": ["further relaxations at one charge, in r²SCAN at the searches' cutoff, in our DFT code, 2 runs (106 atoms): 133 to 137 s each on one H100.", "a stretch of the search for hops, in r²SCAN at the searches' cutoff, in our DFT code, 4 runs (106 atoms): 660 to 2,682 s each on one H100.", "searches for saddles and their ends with a learned potential, and not DFT, 4 runs (106 atoms): 354 to 550 s each on one shared H100.", "saddles from proposed paths, in r²SCAN at the searches' cutoff, in our DFT code (106 atoms): 444 s on one H100.", "single points in r²SCAN, with the search for lower states, in our DFT code, 8 runs (105 to 106 atoms): 83 to 878 s each on 8 vCPUs (AMD EPYC 9755).", "single points in r²SCAN, then r²SCAN+rVV10, then PBEsol, with the search for lower states, in our DFT code, 6 runs (106 atoms): 249 to 422 s each on 8 vCPUs (AMD EPYC 9755).", "single points in HSE06, then DD-PBE0, with the search for lower states, in our DFT code, 6 runs (106 atoms): 28 to 60 s each on one H100.", "relaxations of the film with the guest taken out, in r²SCAN at the searches' cutoff, in our DFT code, 2 runs (105 atoms): 284 to 640 s each on 4 vCPUs (AMD EPYC 9755)."]}